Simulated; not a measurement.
{"formula": "Au3SnSb", "space_group": "P2_1/m", "property": "Mössbauer parameters", "of": {"nucleus": "197Au"}, "method": {"name": "r²SCAN+rVV10", "program": "dft", "known_error": "Those of linear gold(I) were 11 to 38% too small, and those of square-planar gold(III) up to 1.9 mm/s off, most of all where the measured one is near zero."}, "notes": ["Spin–orbit coupling is left out, which can move the gradients at and beside Au, Sn and Sb. In our tests it moved some heavy elements' by next to nothing, and Bi's in Bi₂Se₃ by over half.", "Where the asymmetry is near 1, the signs and Vzz's axis say little."], "values": {"sites": {"Au1": {"isomer_shift_mm_per_s": null, "quadrupole_splitting_mm_per_s": -2.86, "Vzz_1e21_V_per_m2": -23.8, "asymmetry": 0.92, "Vzz_axis": "at 12° to its shortest bond (to Sb)"}, "Au2": {"isomer_shift_mm_per_s": null, "quadrupole_splitting_mm_per_s": -2.43, "Vzz_1e21_V_per_m2": -22.5, "asymmetry": 0.36, "Vzz_axis": "towards a neighbouring Au"}}}, "structure": {"cell": {"a": 4.827, "b": 7.226, "c": 7.088, "beta": 104.93}, "sites": [["Au", "2e", 0.1083, 0.25, 0.4586], ["Au", "4f", 0.2656, 0.0553, 0.1513], ["Sn", "2e", 0.724, 0.25, 0.0844], ["Sb", "2e", 0.6772, 0.25, 0.6263]], "relaxed_in": "r²SCAN+rVV10", "starting_structure": "a calculated one from the Alexandria database"}, "ground_state": {"method": "r²SCAN+rVV10", "program": "dft", "energy_above_hull_meV_per_atom": 83, "magnetic_order": "none"}, "notes_on_the_results": {"notes": ["The parameters are for atoms at rest. Velocities are for the γ ray of 77.3 keV. The splitting has the sign of eQVzz, for the ground level's tabulated quadrupole moment Q of +547 mb (Stone, IAEA, INDC(NDS)-0833, 2021). A site's number counts its element's sites in the structure's order.", "At Au1 the isomer shift comes out as +2.37 mm/s.", "At Au2 the isomer shift comes out as +2.45 mm/s.", "By Löwdin's projections in the DFT code, Au1's d orbitals hold 9.71 electrons, and dxy + dx²−y² − (dxz + dyz)/2 − dz² is +0.08, with z along the axis of Vzz; Au2's d orbitals hold 9.67 electrons, and dxy + dx²−y² − (dxz + dyz)/2 − dz² is +0.08, with z along the axis of Vzz. These counts move charge from anions to cations, so they compare only between sites with like neighbours, and to about 0.03 electron. A positive imbalance makes Vzz more positive, but uneven p orbitals, which aren't counted, often outweigh it.", "The isomer shift is against a source in Pt, from the density at the nucleus by a straight line that is fitted to the measured shifts of 12 sites. It misses those by nearly a fifth of their range, so the shift isn't given as a value."]}, "run_times": {"this_property": ["r²SCAN+rVV10 single point with electric field gradients (10 atoms, 1,632 k-points): 84 s on 16 vCPUs (Intel Xeon).", "r²SCAN+rVV10 single point with electric field gradients on a coarser k-mesh as a check (10 atoms, 780 k-points): 53 s on 16 vCPUs (Intel Xeon).", "r²SCAN+rVV10 single point (10 atoms, 384 k-points): 45 s on 16 vCPUs (Intel Xeon).", "Together these used 49 vCPU-minutes."]}}